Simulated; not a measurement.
{"reaction": "B(SiH3)3 → B(SiH3)2 + SiH3", "what": "Loss of SiH3 from tris(silyl)borane as a radical, in the gas", "ligands": {"SiH3": "silyl"}, "about": "Each species is calculated as one uncharged molecule in vacuum, in its lowest form found, whatever its form in a real solid, liquid or vapour. Molecules are chosen to fill series, and some have never been made.", "series": ["Loss of SiH3 from M(SiH3)3 as a radical, in the gas", "Loss of X from BX3 as a radical, in the gas", "Loss of SiH3 from B(SiH3)Z2 as a radical, in the gas"], "method": {"program": "The DFT code, in Gaussian basis sets, with all electrons and scalar relativity (X2C).", "structures": "Shapes, conformers and spins were searched with the learned potential OrbMol-v2. The lowest few of each spin were then relaxed in PBE0-D3(BJ), which also gave the harmonic vibrations. That used x2c-TZVPPall on C and H, and the energies' basis on other atoms.", "energies": "Single points on those structures, each with a search for lower electronic states, in x2c-TZVPPall (quadruple zeta from K on) with added diffuse functions, and with no counterpoise correction. Open shells are unrestricted, and so is a singlet where that lowers it. Each species has the spin that is lowest in ωB97M-V, which is the main method. ωB97M(2) is a double hybrid.", "CCSD(T)": "On restricted Hartree–Fock orbitals, in x2c-TZVPPall, plus MP2's change on going to x2c-QZVPPall with added diffuse functions. Hf to Hg instead have cc-pwCVTZ-PP and cc-pwCVQZ-PP, with core potentials. The valence is correlated, with any shells just under it, and the rest is frozen. It isn't extrapolated to a complete basis.", "thermal_terms": "An ideal gas at 1 bar, of rigid rotors with PBE0-D3(BJ)'s unscaled harmonic vibrations. The entropy of modes under about 100 cm⁻¹ is damped by Grimme's formula. Only one conformer counts, so entropies and free energies of floppy molecules are rough. All the methods share these terms, and the spin–orbit shift.", "charges_and_bond_orders": "Intrinsic charges and spin populations come from the DFT code's own form of intrinsic atomic orbitals, and bond orders are Wiberg–Mayer indices in similar orbitals.", "spin_orbit_coupling": "Only degenerate radicals' first-order lowering is counted, from their PBE0 orbitals, or for a free atom from the DFT code's built-in PBE atom."}, "check_against_measurements": "This reaction counts as unchecked, as the check had too few cases like it. On 36 measured main-group bond enthalpies (nearly all to H, halogens or alkyls, and none of them to Ga or In), ωB97M-V is off by a mean of 10 kJ/mol (3.1%), and passes the marks that were set beforehand.", "check_of_the_search": "Of 139 random reactions that were searched again, with 2.5 times the effort and other random starts, 0 of 263 species and 2 of 32 saddles came out over 4 kJ/mol lower. The largest fall in a barrier was 41 kJ/mol (13%). The reaction enthalpies moved by a mean of 0.1 kJ/mol (0.04%). That leaves out 1 whose repeat hadn't ended.", "products_less_reactants": {"enthalpy_at_298_K_kJ_per_mol": {"ωB97M-V": 343.9, "PBE0-D3(BJ)": 332.9, "r²SCAN-D4": 318.0, "ωB97M(2)": 343.4, "CCSD(T)": 337.2}, "agreement": "The 5 values agree on its sign. They span 26 kJ/mol, or 8% of ωB97M-V's.", "its_parts_kJ_per_mol": {"ωB97M-V electronic energy": 354.1, "spin–orbit shift": 0.0, "PBE0-D3(BJ) zero-point energy": -13.4, "heating to 298 K": 3.3}, "PBE0-D3(BJ)_entropy_at_298_K_J_per_mol_K": 169, "ωB97M-V_Gibbs_energy_at_1_bar_kJ_per_mol": {"298 K": 294, "500 K": 259, "700 K": 225}, "D3(BJ)_dispersion's_part_of_PBE0's_value_kJ_per_mol": 10.0}, "the_broken_bond_in_PBE0-D3(BJ)": {"ligand": "SiH3", "distances_Å": {"B–Si": 1.999}, "bond_order": 1.01, "relaxed_force_constant_N_per_m": 201, "ligand's_intrinsic_charge_e": 0.15, "ligand's_Bader_charge_e": 0.57, "electronic_energy_to_part_the_unrelaxed_fragments_kJ_per_mol": 362, "their_relaxation_afterwards_kJ_per_mol": {"the rest": -17, "the ligand": -2}}, "ceilings_on_the_rate": {"method": "A rough ceiling, as no path was searched: the equilibrium constant, times the rate at which the two products would rejoin if every collision of hard spheres 5 Å across did so, and at most kT/h. A barrier to rejoining, a change of spin or the need to line up makes the real rate lower, perhaps by powers of ten. It's the forward rate alone, in the high-pressure limit, so a small molecule at a reactor's pressure can be far slower, and a surface far faster. The rates aren't checked against measurements, and an error of 10 kJ/mol changes one 8-fold at 300 °C. The methods share their entropies, whose error can be tenfold too, and isn't in the spread.", "200 °C": {"log10_of_the_rate_per_s": {"ωB97M-V": -19.2, "PBE0-D3(BJ)": -17.9, "r²SCAN-D4": -16.3, "ωB97M(2)": -19.1, "CCSD(T)": -18.4}, "spread_across_methods_in_powers_of_ten": 2.9, "in_ωB97M-V": {"set_by": "the products' parting", "ΔH_kJ_per_mol": 343, "log10_of_the_prefactor_of_exp(−ΔH/RT)_per_s": 18.7}}, "300 °C": {"log10_of_the_rate_per_s": {"ωB97M-V": -12.6, "PBE0-D3(BJ)": -11.6, "r²SCAN-D4": -10.2, "ωB97M(2)": -12.5, "CCSD(T)": -12.0}, "spread_across_methods_in_powers_of_ten": 2.4, "in_ωB97M-V": {"set_by": "the products' parting", "ΔH_kJ_per_mol": 342, "log10_of_the_prefactor_of_exp(−ΔH/RT)_per_s": 18.6}}, "400 °C": {"log10_of_the_rate_per_s": {"ωB97M-V": -7.9, "PBE0-D3(BJ)": -7.1, "r²SCAN-D4": -5.9, "ωB97M(2)": -7.9, "CCSD(T)": -7.4}, "spread_across_methods_in_powers_of_ten": 2.0, "in_ωB97M-V": {"set_by": "the products' parting", "ΔH_kJ_per_mol": 340, "log10_of_the_prefactor_of_exp(−ΔH/RT)_per_s": 18.5}}}, "species": [{"species": "B(SiH3)3", "name": "tris(silyl)borane", "formula": "H9BSi3", "spin": "singlet", "starts_relaxed": {"by the learned potential": 16, "by DFT, until clearly higher": 1}, "in_PBE0-D3(BJ)": {"bonds_to_the_centre": [{"ligand": "SiH3", "count": 3, "distances_Å": {"B–Si": 1.998}, "bond_order": 1.01, "relaxed_force_constant_N_per_m": 200, "ligand's_intrinsic_charge_e": 0.15}], "angles_degrees": {"Si–B–Si": [119, 122]}, "centre's_charge_e": {"intrinsic": -0.46, "Bader": -1.71}, "dipole_moment_D": 0.1, "highest_filled_level_eV": -7.99, "orbital_gap_eV": 4.84, "zero_point_energy_kJ_per_mol": 201.5, "entropy_at_298_K_J_per_mol_K": 375, "strongest_harmonic_infrared_bands_[cm⁻¹,km/mol]": [[875, 590], [950, 94], [2170, 126], [2203, 250], [2211, 282]], "atoms_Å": "B 0.000 0.000 0.000; Si -1.165 -1.245 -1.042; H -0.425 -2.228 -1.878; H -2.189 -0.571 -1.886; H -1.881 -2.001 0.031; Si -0.690 1.822 0.450; H -0.282 2.651 -0.725; H -0.100 2.431 1.672; H -2.173 1.884 0.554; Si 1.857 -0.572 0.468; H 2.671 -0.108 -0.697; H 2.017 -2.048 0.572; H 2.413 0.055 1.698"}}, {"species": "B(SiH3)2", "name": "bis(silyl)boron", "formula": "H6BSi2", "spin": "doublet", "⟨S²⟩_in_ωB97M-V": 0.753, "starts_relaxed": {"by the learned potential": 16, "by DFT, until clearly higher": 1}, "in_PBE0-D3(BJ)": {"bonds_to_the_centre": [{"ligand": "SiH3", "count": 2, "distances_Å": {"B–Si": 1.96}, "bond_order": 1.08, "relaxed_force_constant_N_per_m": 235, "ligand's_intrinsic_charge_e": 0.15}], "angles_degrees": {"Si–B–Si": [179]}, "centre's_charge_e": {"intrinsic": -0.3, "Bader": -1.27}, "centre's_intrinsic_spin_population": 0.93, "dipole_moment_D": 0.01, "highest_filled_level_eV": -5.68, "orbital_gap_eV": 2.67, "zero_point_energy_kJ_per_mol": 132.7, "entropy_at_298_K_J_per_mol_K": 327, "strongest_harmonic_infrared_bands_[cm⁻¹,km/mol]": [[858, 388], [895, 59], [945, 183], [2178, 85], [2195, 371]], "atoms_Å": "B 0.000 0.000 0.000; Si 1.519 -0.757 -0.979; H 2.691 -0.144 -0.285; H 1.640 -2.239 -0.889; H 1.571 -0.380 -2.418; Si -1.518 0.720 1.009; H -1.633 2.203 0.965; H -1.572 0.298 2.436; H -2.691 0.131 0.296"}}, {"species": "SiH3", "name": "silyl radical", "formula": "H3Si", "smiles": "[SiH3]", "spin": "doublet", "⟨S²⟩_in_ωB97M-V": 0.751}], "run_times": ["search over shapes, conformers and spins, with the learned potential OrbMol-v2, 3 runs (4 to 13 atoms): 11 to 23 s each on 4 vCPUs (AMD EPYC).", "PBE0-D3(BJ) relaxations and vibrations, in the DFT code, 3 runs (4 to 13 atoms): 9 to 95 s each on 4 vCPUs (AMD EPYC).", "single points in four functionals, with PBE0's charges and bond orders, in the DFT code, 3 runs (4 to 13 atoms): 11 to 75 s each on 4 vCPUs (AMD EPYC).", "CCSD(T) in a triple-zeta basis, and MP2 in a quadruple-zeta one, in the DFT code (13 atoms): 46 s on 16 vCPUs (Intel Xeon).", "CCSD(T) in a triple-zeta basis, and MP2 in a quadruple-zeta one, in the DFT code (9 atoms): 60 s on 8 vCPUs (AMD EPYC).", "CCSD(T) in a triple-zeta basis, and MP2 in a quadruple-zeta one, in the DFT code (4 atoms): 4 s on 4 vCPUs (AMD EPYC).", "PBE0-D3(BJ) single points of the two unrelaxed fragments, in the DFT code (9 atoms): 9 s on 4 vCPUs (AMD EPYC)."]}